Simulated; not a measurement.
{"formula": "Ag3MoO3F3", "space_group": "R3", "property": "phonon spectrum", "method": {"name": "harmonic phonons by finite displacements in r²SCAN", "program": "Our DFT code for the forces and phonopy 4.13 for the interpolation, with our own scripts for the force constants and sums", "known_error": "In our tests of r²SCAN, 11 of 136 crystals with a measured structure had an imaginary mode, and in 7 crystals whose lowest mode was at 20i to 73i cm⁻¹, VASP's lay within 9 cm⁻¹ of it."}, "notes": ["The LO–TO splitting is from Born charges and ε∞ found by perturbation theory in our DFT code with r²SCAN.", "The optical frequencies at Γ are without the shift of the longitudinal modes.", "The zone's boundary is listed only where a wave doubles the cell.", "A negative frequency is an imaginary one.", "Wavevectors q are in the reciprocal axes of the conventional cell.", "The remaining notes are on the crystal's structure and ground state.", "r²SCAN puts Cu's and Ag's filled d levels too high, so such a compound's gap is typically 0.8 to 1.5 eV too narrow, and can close."], "caution": "Some of these results are doubtful; see the notes after them.", "values": {"has_imaginary_modes": null, "highest_frequency_cm-1": 863, "optical_frequencies_at_gamma_cm-1": [35, 50, 50, 61, 86, 91, 91, 109, 109, 139, 139, 176, 176, 199, 257, 280, 280, 299, 331, 350, 350, 384, 384, 427, 764, 764, 853], "highest_longitudinal_frequency_at_gamma_cm-1": 862, "frequencies_at_zone_boundary_cm-1": {"q = (1/2, 0, 1/2)": [-11, 34, 35, 41, 45, 67, 75, 84, 88, 110, 114, 124, 136, 144, 186, 187, 204, 238, 282, 292, 298, 327, 359, 365, 376, 392, 429, 777, 825, 853], "q = (0, 0, 3/2)": [23, 23, 35, 48, 48, 55, 76, 99, 99, 114, 114, 119, 125, 125, 180, 191, 191, 282, 282, 283, 294, 339, 357, 357, 373, 373, 487, 764, 764, 863], "q = (0, 1/2, 1)": [27, 37, 39, 50, 54, 62, 64, 78, 82, 92, 120, 125, 145, 152, 173, 196, 205, 252, 281, 286, 303, 330, 350, 372, 382, 384, 441, 782, 810, 854]}, "dispersion_cm-1": {"(ζ, 0, 0)": {"ζ = 0": [0, 0, 0, 35, 50, 52, 61, 86, 91, 91, 109, 109, 139, 163, 176, 188, 199, 257, 280, 299, 304, 331, 350, 357, 384, 388, 427, 764, 838, 853], "ζ = 1/8*": [-6, 16, 31, 35, 46, 52, 66, 84, 89, 91, 108, 110, 141, 161, 178, 189, 197, 254, 280, 297, 305, 329, 352, 357, 384, 389, 427, 766, 838, 853], "ζ = 3/4*": [13, 35, 38, 42, 49, 56, 74, 85, 96, 110, 115, 117, 132, 144, 179, 189, 202, 262, 281, 287, 295, 332, 353, 367, 370, 386, 462, 770, 795, 859], "ζ = 3/2": [27, 37, 39, 50, 54, 62, 64, 78, 82, 92, 120, 125, 145, 152, 173, 196, 205, 252, 281, 286, 303, 330, 350, 372, 382, 384, 441, 782, 810, 854]}, "(ζ, ζ, 0)": {"ζ = 0": [0, 0, 0, 35, 50, 52, 61, 86, 91, 91, 109, 109, 139, 163, 176, 188, 199, 257, 280, 299, 304, 331, 350, 357, 384, 388, 427, 764, 838, 853], "ζ = 1/24*": [-6, 10, 20, 34, 49, 51, 63, 85, 90, 91, 109, 109, 140, 163, 177, 188, 198, 256, 280, 299, 304, 330, 351, 357, 384, 389, 427, 765, 838, 853], "ζ = 1/3*": [11, 35, 45, 45, 52, 64, 71, 75, 90, 101, 111, 119, 144, 156, 179, 197, 200, 243, 282, 291, 297, 327, 360, 369, 377, 388, 432, 790, 811, 853], "ζ = 1/2": [27, 37, 39, 50, 54, 62, 64, 78, 82, 92, 120, 125, 145, 152, 173, 196, 205, 252, 281, 286, 303, 330, 350, 372, 382, 384, 441, 782, 810, 854]}, "(0, 0, ζ)": {"ζ = 0": [0, 0, 0, 48, 50, 50, 61, 91, 91, 109, 109, 123, 139, 139, 176, 176, 199, 259, 280, 280, 301, 338, 350, 350, 384, 384, 491, 764, 764, 862], "ζ = 1/8*": [-5, 6, 8, 47, 49, 50, 61, 90, 91, 109, 109, 123, 138, 140, 176, 178, 198, 260, 278, 282, 301, 338, 348, 352, 384, 385, 491, 764, 765, 862], "ζ = 3/4*": [21, 22, 34, 41, 47, 51, 64, 93, 95, 111, 111, 122, 128, 134, 180, 189, 191, 272, 274, 289, 298, 339, 344, 360, 376, 383, 489, 762, 767, 862], "ζ = 3/2": [23, 23, 35, 48, 48, 55, 76, 99, 99, 114, 114, 119, 125, 125, 180, 191, 191, 282, 282, 283, 294, 339, 357, 357, 373, 373, 487, 764, 764, 863]}}, "density_of_states": {"bin_width_cm-1": 50, "percent_of_modes": [14, 17, 14, 10, 4, 10, 5, 13, 2, 1, 0, 0, 0, 0, 0, 4, 3, 3], "percent_imaginary": 0.5}, "mean_frequency_cm-1": null, "zero_point_energy_meV_per_atom": null, "vibrational_entropy_J_per_K_mol_atoms": null, "isochoric_heat_capacity_J_per_K_mol_atoms": null}, "structure": {"cell": {"a": 5.918, "c": 13.725}, "sites": [["Ag", "3a", 0, 0, 0], ["Ag", "3a", 0, 0, 0.2258], ["Ag", "3a", 0, 0, 0.4858], ["Mo", "3a", 0, 0, 0.7522], ["O", "9b", 0.0285, 0.2842, 0.8062], ["F", "9b", 0.0928, 0.6929, 0.313]], "relaxed_in": "r²SCAN", "starting_structure": "a calculated one from the Open Quantum Materials Database"}, "ground_state": {"method": "r²SCAN", "program": "our DFT code", "energy_above_hull_meV_per_atom": 0, "magnetic_order": "none"}, "notes_on_the_results": {"notes": ["The force constants are from frozen waves at 4 distinct wavevectors, on a superlattice that is at least 11 Å across. One more wave was calculated, where the interpolation was imaginary. 3 further waves were calculated apart, and the interpolation doesn't use them.", "It isn't settled whether any mode is imaginary. The lowest calculated mode is 11i cm⁻¹ at q = (1/2, 0, 1/2). That mode's stiffness is within the calculation's noise of zero. It has 69% of its kinetic energy on Ag, 16% on F and 13% on O.", "The sums over the modes don't count as values, since they need every mode to be real, which is in doubt. With every imaginary mode, which is 0.5% of all, taken as a real one of the same size, the sums over the zone give a mean frequency of 250 cm⁻¹, a zero-point energy of 46.5 meV per atom, and at 298 K an entropy of 33.4 and a heat capacity of 21.3 J/(K·mol of atoms). The lowest gap in the spectrum runs from 163 to 173 cm⁻¹.", "The dispersion's lines are in the reciprocal axes of the conventional cell, and run from Γ up to the wave that doubles the primitive cell. A point with * is interpolated, which is least sure for the lowest branches, and can make a real mode imaginary. At ζ = 0 the longitudinal modes have their shift for that direction. Here the interpolation may well make the lowest modes too soft."]}, "run_times": {"this_property": ["Our DFT code, r²SCAN single point, 25 runs (10 atoms): from 18 s (6×6×6 k-mesh) to 42 s (240 k-points) on 4 vCPUs (AMD EPYC), summing to 12 min.", "Our DFT code, r²SCAN single point, 192 runs: from 13 s (20 atoms, 108 k-points) to 2.1 min (80 atoms, 30 k-points) on 16 vCPUs, summing to 3.3 h.", "Our DFT code, r²SCAN DFPT permittivity and Born charges with their ground state (10 atoms, 5×5×5 k-mesh, further k-points of its own for the field's response): 13 s on 16 vCPUs (AMD EPYC).", "phonopy, phonon spectrum and thermal properties from given force constants (10 atoms): 3 s on 4 vCPUs (AMD EPYC).", "phonopy, phonon density of states from given force constants (10 atoms): 2 s on 4 vCPUs (AMD EPYC).", "phonopy, phonon dispersion from given force constants (10 atoms): 1 s on 4 vCPUs (AMD EPYC).", "Together these used 53 vCPU-hours."]}}